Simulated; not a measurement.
{"formula": "Fe3Al", "space_group": "Pm-3m", "property": "electric field gradients and quadrupole couplings", "method": {"name": "r²SCAN", "program": "dft", "known_error": "In our tests on 74 crystals, none a known magnet or with a U, 83 quadrupole couplings lay typically 10% from the measured ones, but small ones can be far off, and in four salts with nearly degenerate d orbitals Fe's Mössbauer splittings were mostly 1.6 to 3 times too large."}, "notes": ["The gradients are for atoms at rest. Vzz is the tensor's principal value of largest size.", "The gradients are those of the magnetic state, whose order, uneven filling of the orbitals or slight distortion can give a site a gradient or an asymmetry that the structure's symmetry forbids. Where it makes a site's atoms differ, the largest is given.", "The remaining notes are on the crystal's structure and ground state.", "r²SCAN puts the magnetic metals Cr, Fe and Co too low in energy beside many of their compounds, so one that has been made can seem unstable, most of all where that element is among its competing phases.", "r²SCAN can give a metal moments that are too large, or that the real one lacks, and can choose the wrong order."], "caution": "The crystal's structure or ground state is in some doubt; see the notes after the results.", "structure": {"cell": {"a": 3.643}, "sites": [["Fe", "3c", 0, 0.5, 0.5], ["Al", "1a", 0, 0, 0]], "relaxed_in": "r²SCAN", "starting_structure": "a calculated one from the Open Quantum Materials Database"}, "values": {"sites": {"Fe": {"Vzz_1e21_V_per_m2": -5.13, "asymmetry": 0.0, "Vzz_axis": "along ⟨100⟩"}, "Al": {"Vzz_1e21_V_per_m2": 0.0}}}, "ground_state": {"method": "r²SCAN", "program": "dft", "energy_above_hull_meV_per_atom": 12, "magnetic_order": "ferromagnetic"}, "notes_on_the_results": {"notes": ["Among the atoms of Fe, Vzz lies along 3 different directions.", "By Löwdin's projections, Fe's d orbitals hold 6.79 electrons, and dxy + dx²−y² − (dxz + dyz)/2 − dz² is −0.08, with z along the axis of Vzz. These counts move charge from anions to cations, so they compare only between sites with like neighbours, and to about 0.03 electron. A positive imbalance makes Vzz more positive, but uneven p orbitals, which aren't counted, often outweigh it.", "The remaining notes are on the crystal's structure and ground state.", "The crystal lies 12 meV per atom above another structure of this formula, one from our own calculations in space group R-3m."]}, "run_times": {"this_property": ["r²SCAN single point with electric field gradients (4 atoms, 21,296 k-points, spin-polarised): 22 s on 16 vCPUs (AMD EPYC).", "r²SCAN single point with electric field gradients (4 atoms, 8,788 k-points, spin-polarised): 31 s on 4 vCPUs (AMD EPYC).", "r²SCAN single point (4 atoms, 4,394 k-points, spin-polarised): 32 s on 4 vCPUs (AMD EPYC).", "Together these used 10 vCPU-minutes."]}}